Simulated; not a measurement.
{"formula": "ScHf3Ti2", "space_group": "P-62m", "property": "relaxed structure and formation energy", "method": {"name": "r²SCAN", "program": "dft", "known_error": "On alloys and other crystals with few anions or none in our tests, it missed measured formation enthalpies by 0.05 eV per atom and volumes by 1.5% on average. Its competing phases and elements may have used any of our builds. Put on one zero, their energies agreed within 0.13 meV per atom in nine of ten, but about one magnetic run in fifty ended in another state."}, "notes": ["A learned potential took the relaxation's first steps, and DFT finished it. No distortion of lower symmetry was looked for, except any that an order of spins or orbitals brings, so the crystal may be unstable against one.", "The values with spin–orbit coupling rest on a further run, with no atom moved and the spins started along c. All the others leave it out.", "The hull is built from a list of measured and predicted phases of these elements, in the same method. Most of those were relaxed by a learned potential and then loosely by DFT, which in a few left the potential's cell as it was.", "In our tests the cohesive energies of 22 transition metals missed by 0.4 eV per atom on average, and a compound carries its elements' errors in proportion.", "The states at the Fermi level are averaged over about 0.1 eV.", "The formation energy is relative to hcp Sc (ferromagnetic in r²SCAN, unlike the real metal; the moments lower that metal by about 40 meV per Sc atom), hcp Hf and ω-Ti (lower in r²SCAN than its usual form).", "Our list of phases has no other structure of this formula, so none was compared."], "caution": "Some of these results are doubtful; see the notes after them.", "structure": {"cell": {"a": 5.455, "c": 4.914}, "sites": [["Sc", "1a", 0, 0, 0], ["Hf", "3g", 0.348, 0, 0.5], ["Ti", "2c", "1/3", "2/3", 0]], "relaxed_in": "r²SCAN", "before_relaxation": {"source": "a calculated one from the Open Quantum Materials Database", "space_group": "P-62m", "cell": {"a": 5.431, "c": 4.864}, "sites": [["Sc", "1a", 0, 0, 0], ["Hf", "3g", 0.3469, 0, 0.5], ["Ti", "2c", "1/3", "2/3", 0]]}}, "values": {"formation_energy_eV_per_atom": 0.038, "energy_above_hull_meV_per_atom": 49, "cohesive_energy_eV_per_atom": 5.38, "band_gap_eV": 0.0, "states_at_fermi_level_per_eV_per_atom": 0.62, "unenhanced_sommerfeld_coefficient_mJ_per_K2_per_mol_of_atoms": 1.46, "density_g_per_cm3": 8.87, "volume_Å3_per_atom": 21.1, "magnetic_order": "antiferromagnetic", "kind_of_order_is_decided_in_this_method": true, "net_moment_μB_per_formula_unit": 0.0, "formation_energy_with_spin_orbit_eV_per_atom": 0.033, "band_gap_with_spin_orbit_eV": 0.0, "states_at_fermi_level_with_spin_orbit_per_eV_per_atom": 0.61, "dimensions_of_bonding": 3, "is_polar": false, "nearest_neighbours_Å": {"Hf–Ti": 3.03, "Sc–Hf": 3.1}, "neighbours": {"Sc": "6 Hf at 3.10 Å and 6 Ti at 3.15 Å [anticuboctahedron]", "Hf": "4 Ti at 3.03 Å, 6 Hf (4 at 3.08 and 2 at 3.29 Å) and 2 Sc at 3.10 Å [anticuboctahedron]", "Ti": "6 Hf at 3.03 Å, 3 Ti at 3.15 Å and 3 Sc at 3.15 Å [anticuboctahedron]"}, "lowest_mixture_of_other_formulas": [{"formula": "HfTi2", "space_group": "P6/mmm", "share_of_atoms": 0.5, "formation_energy_eV_per_atom": -0.017, "structure_is_from": "OQMD"}, {"formula": "ScHf5", "space_group": "P-62m", "share_of_atoms": 0.4, "formation_energy_eV_per_atom": -0.006, "structure_is_from": "the Materials Project"}, {"formula": "Sc", "share_of_atoms": 0.1}], "energy_above_that_mixture_meV_per_atom": 49}, "notes_on_the_results": {"notes": ["DFT often gives a metal weak moments that the real one lacks, so this one's may not be real."]}, "run_times": {"relaxation_and_ground_state": ["The learned potential PET-MAD, first guess at the structure, which DFT may not use (6 atoms): 10 s on 4 vCPUs (AMD EPYC).", "r²SCAN single point, 14 runs: from 9 s (6 atoms, 7×7×7 k-mesh, light settings) to 61 s (6 atoms, 810 k-points, spin-polarised) on 4 vCPUs (AMD EPYC), summing to 5.6 min.", "r²SCAN single point, 2 runs (12 atoms, 168 k-points, spin-polarised, light settings): 15 to 20 s each on 16 vCPUs (AMD EPYC).", "r²SCAN relaxation, 2 runs (6 atoms, 392 k-points, 5 steps): 17 s each on 4 vCPUs (AMD EPYC).", "r²SCAN relaxation (6 atoms, 392 k-points, spin-polarised, 4 steps): 17 s on 16 vCPUs (AMD EPYC).", "r²SCAN single point with band energies (6 atoms, 810 k-points, bands at 208 k-points, spin-polarised): 29 s on 16 vCPUs (AMD EPYC).", "r²SCAN single point with density of states (6 atoms, 162 k-points, 1,296-point k-mesh for the density of states, spin-polarised): 18 s on 16 vCPUs (AMD EPYC).", "r²SCAN+SOC single point with density of states (6 atoms, 162 k-points, 1,296-point k-mesh for the density of states): 37 s on 16 vCPUs (AMD EPYC).", "Together these used 62 vCPU-minutes."]}}